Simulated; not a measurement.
{"formula": "TaPtCu", "space_group": "P-6m2", "property": "orbital make-up of the electronic states", "method": {"name": "r²SCAN, with Löwdin's projections of the states", "program": "our DFT code", "known_error": "In our tests on 61 crystals, our DFT code and VASP agreed within 0.05 eV on a centre and 1 point on a share nine times in ten, but another choice of orbitals often changes a share by 10 to 60% of itself, and typically moves a centre by 0.1 eV, or by 0.3 for an early metal's d and 0.7 for a metal's p."}, "notes": ["Our DFT code projects the states on free atoms' orbitals, made orthogonal by Löwdin's method, and our own script averages over energy, so counts and shares are approximate.", "A shell's centre is the mean energy of the middle 80% of its filled states, over all its element's atoms, and its marks are the means around their 10% and 90% points. Its count includes its share of the bonds, so a formally empty shell has one too.", "Energies are from the Fermi level, and states are counted down to −12 eV, or −17 for Ta 5d. A shell may have gaps between its marks, so its centre is a mean and needn't be a level. Weight in a distant band can pull a mark far out, and the centre too.", "Densities of states are of both spins, and are converged to about 5%, except beside narrow peaks and in dips. Those at the Fermi level are averaged over about 0.1 eV, so beside a steep edge they take in its tail.", "The rest of the states lies in shells that aren't named, such as most elements' outer s, or in no orbital, as between the atoms. Most metals' empty p shells aren't projected on, so their neighbours' counts and shares take in part of that weight.", "These states are calculated without spin–orbit coupling, which would split Pt 5d and Ta 5d."], "structure": {"cell": {"a": 4.338, "c": 2.72}, "sites": [["Ta", "1a", 0, 0, 0], ["Pt", "1d", "1/3", "2/3", 0.5], ["Cu", "1f", "2/3", "1/3", 0.5]], "relaxed_in": "r²SCAN", "starting_structure": "a calculated one from the Alexandria database"}, "values": {"filled_shells": {"Ta 5d": {"electrons_per_atom": 4.1, "centre_eV": -2.63, "lower_mark_eV": -5.9, "upper_mark_eV": -0.4}, "Pt 5d": {"electrons_per_atom": 8.9, "centre_eV": -4.02, "lower_mark_eV": -5.9, "upper_mark_eV": -1.6}, "Cu 3d": {"electrons_per_atom": 9.7, "centre_eV": -3.03, "lower_mark_eV": -4.8, "upper_mark_eV": -1.7}}, "states_at_the_fermi_level_per_eV_per_atom": 0.55, "mean_states_per_eV_per_atom_in_ranges_from_the_fermi_level": {"−1.5 to 0 eV": 0.81, "−0.3 to 0 eV": 0.64, "0 to 0.3 eV": 0.44, "0 to 1.5 eV": 0.35}, "shares_at_the_fermi_level_percent": {"Ta 5d": 57, "Pt 5d": 18, "Cu 3d": 6, "the rest": 20}, "states_at_the_fermi_level_per_eV_per_atom_of_its_element": {"Ta 5d": 0.93, "Pt 5d": 0.29, "Cu 3d": 0.091}}, "ground_state": {"method": "r²SCAN", "program": "our DFT code", "energy_above_hull_meV_per_atom": 50, "magnetic_order": "none"}, "notes_on_the_results": {"notes": ["Within 1.5 eV of the Fermi level the density of states, per eV and atom and averaged over about 0.1 eV, is highest (1.24) at the lower end of that range. Within 1.5 eV of the Fermi level it is lowest (0.29) at +0.45 eV."]}, "run_times": {"this_property": ["Our DFT code, r²SCAN single point with density of states (3 atoms, 1,300 k-points, 7,776-point k-mesh for the density of states): 42 s on 4 vCPUs (Intel Xeon)."]}}